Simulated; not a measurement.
{"formula": "RbTbTe4", "space_group": "P4/nbm", "property": "refractive index and optical absorption", "method": {"name": "r²SCAN+rVV10 by independent particles, moved to HSE06's gap, without excitons, local fields, phonons or spin–orbit coupling", "program": "our DFT code", "known_error": "We have no test with 4f electrons held in the core, and in our tests on 54 other crystals with direct gaps over 1.2 eV, it missed the refractive index measured below the gap by 3% on average."}, "notes": ["Local fields, which are strong in a molecule or a molecular ion, would lower the index most along its bonds, and can halve the birefringence. If p, d or f levels of Te form a band edge, spin–orbit coupling mixes them, which can brighten a weak or forbidden transition, though not one that parity forbids. The 4f electrons of Tb are held in the core, so every transition from or to them is missing, and the real crystal can absorb light below these onsets.", "The onsets share the error of HSE06's gap. In our tests on six semiconductors with 4f electrons in the core, HSE06's gap was narrower than the measured one, mostly an edge of absorption, by 0.35 eV on average and by up to 0.6.", "The remaining notes are on the crystal's structure and ground state.", "Tb is calculated as trivalent, with its 4f electrons held in the core, so their moment and levels are left out. Its PAW file is pslibrary's, regenerated with an added f projector that was set by agreement with VASP.", "Without spin–orbit coupling, a narrow gap in r²SCAN+rVV10 of a compound of Sb, Te, Hg or Tl can be too wide as well as too narrow.", "The ground state's values with spin–orbit coupling are our DFT code's without it, plus the changes that VASP finds in r²SCAN, since our DFT code can't add it with our PAW files that hold 4f electrons in the core."], "caution": "Some of these results are doubtful; see the notes after them.", "values": {"refractive_index_at_long_wavelengths": 3.0, "electronic_permittivity": 9.03, "refractive_index_at_589_nm": 4.08, "refractive_index_at_589_nm_by_polarisation": {"across c": 4.64, "along c": 2.59}, "birefringence_at_long_wavelengths": 0.879, "birefringence_at_589_nm": 2.05, "abbe_number": null, "onset_of_direct_absorption_at_1_per_μm_eV": 1.91, "onset_above_band_gap_eV": 1.22, "onset_of_direct_absorption_at_10_per_μm_eV": 2.01, "direct_absorption_at_589_nm_per_μm": 12, "efficiency_of_an_ideal_solar_cell_0.5_μm_thick_by_direct_absorption_percent": 6.0}, "structure": {"origin_choice": 2, "cell": {"a": 6.849, "c": 8.967}, "sites": [["Rb", "2a", 0.25, 0.25, 0], ["Tb", "2b", 0.25, 0.25, 0.5], ["Te", "8m", 0.1055, 0.8945, 0.2963]], "relaxed_in": "r²SCAN+rVV10", "starting_structure": "a calculated one, made by putting other elements into a structure from the Materials Project or the Crystallography Open Database and relaxing it with the learned potential PET-OMat"}, "ground_state": {"method": "r²SCAN+rVV10", "program": "our DFT code", "energy_above_hull_meV_per_atom": 0, "magnetic_order_without_4f_moments": "none"}, "notes_on_the_results": {"notes": ["Every transition is moved up by 0.38 eV, which makes the least direct gap 1.57 eV, as in HSE06. The band gap in HSE06 is 0.69 eV, and without phonons nothing is absorbed between the two.", "The transition across r²SCAN+rVV10's least direct gap, at Γ, is forbidden or nearly so: its Kane energy 2|p|²/m is under 0.01 eV. The first transition at that point whose mean Kane energy is 1 eV or more lies 0.63 eV higher.", "Direct absorption that is under 1 per μm, but can still matter in a thick piece, begins at the least direct gap of 1.57 eV.", "Up to 9 eV, the mean ε₂, smoothed by 0.1 eV, has peaks of 13 at 3.2 eV, 10 at 4.0 eV and 8.7 at 5.5 eV.", "Light of 589 nm lies above the direct gap, so the index there is the real part of a complex one, which we haven't tested and which can change fast with the wavelength. The mean index doesn't rise from 656 nm to 486, where it is 3.82 and 3.51, so it has no Abbe number.", "Sunlight (AM1.5G) offers 60.9 mA/cm² above the band gap of 0.69 eV, of which a film 500 nm thick on a mirror, with no reflection at its front, absorbs 17.2 by direct transitions. With only the radiative loss of a perfect absorber with that gap, a film's efficiency would be 6.0%. With so indirect a gap a real film also absorbs with a phonon's help, as silicon does, and could be far more efficient.", "Spin–orbit coupling, which is left out, narrows the least direct gap by an estimated 0.06 eV, and may move the onsets by as much."]}, "run_times": {"this_property": ["Our DFT code, HSE06 single point with band energies (12 atoms, 32 k-points, bands at 1 k-point): 3.1 min on 16 vCPUs (Intel Xeon).", "Our DFT code, r²SCAN+rVV10 single point with independent-particle optics (12 atoms, 72 k-points, 166 bands, k·p interpolation between the k-points): 3.1 min on 4 vCPUs (Intel Xeon).", "Our DFT code, r²SCAN+rVV10 single point with independent-particle optics (12 atoms, 72 k-points, 1 k-point for the optics, 31 empty bands): 72 s on 4 vCPUs (Intel Xeon).", "Together these used 67 vCPU-minutes."]}}